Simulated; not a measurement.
{"formula": "CaLaAgSi3", "space_group": "Fmmm", "property": "plasma frequency and Fermi velocity", "method": {"name": "r²SCAN", "program": "The DFT code and BoltzTraP2 26.3.1", "known_error": "In our tests on 28 metals, its plasma frequencies missed the measured ones by 13% in the median and were mostly too high, most of all in the magnets Fe and FeSn, at 1.7 and 2.6 times the measured."}, "notes": ["BoltzTraP2 interpolated the bands from 320 irreducible k-points. The sums over the Fermi surface are at 300 K, without spin–orbit coupling. The plasma frequency is Drude's, unscreened. All electrons are taken to have one mean free path λ, which isn't calculated. Correlations that make electrons heavier are left out."], "values": {"plasma_frequency_eV": 3.04, "rms_fermi_velocity_1e5_m_per_s": 4.38, "resistivity_times_mean_free_path_1e-16_ohm_m2": 24.8, "lowest_plasma_frequency_eV": 2.24, "highest_plasma_frequency_eV": 3.56, "resistivity_times_mean_free_path_along_best_axis_1e-16_ohm_m2": 18.4, "resistivity_times_mean_free_path_along_worst_axis_1e-16_ohm_m2": 43.7}, "structure": {"cell": {"a": 8.336, "b": 8.784, "c": 14.483}, "sites": [["Ca", "8f", 0.25, 0.25, 0.25], ["La", "8h", 0, 0.2443, 0], ["Ag", "8i", 0, 0, 0.3302], ["Si", "8i", 0, 0, 0.1618], ["Si", "16n", 0.2464, 0, 0.0814]], "relaxed_in": "r²SCAN", "starting_structure": "a calculated one from the Open Quantum Materials Database"}, "ground_state": {"method": "r²SCAN", "program": "dft", "energy_above_hull_meV_per_atom": 0, "magnetic_order": "none"}, "notes_on_the_results": {"notes": ["The plasma frequency is 3.56 eV along c, 3.18 along a and 2.24 along b, with a root mean square of 3.04. On their own k-mesh, these sums have 0.41 states per eV and atom at the Fermi level.", "The resistivity times λ is 18.4 × 10⁻¹⁶ Ω m² along c, 23.0 along a and 43.7 along b, with a harmonic mean of 24.8."]}, "run_times": {"this_property": ["r²SCAN single point with band energies, 5 runs (12 atoms, 192 k-points): from 13 s (bands at 62 k-points) to 53 s (bands at 320 k-points) on 16 vCPUs (AMD EPYC), summing to 2.1 min.", "BoltzTraP2, band interpolation and Boltzmann transport, 3 runs (12 atoms, 4 bands): from 3 s (62 irreducible k-points) to 3 s (320 irreducible k-points) on 4 vCPUs (AMD EPYC), summing to 9 s.", "Together these used 35 vCPU-minutes."]}}